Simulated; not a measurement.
{"formula": "CoNi2Cu", "space_group": "R-3m", "property": "Bader charges", "method": {"name": "r²SCAN, with Bader's analysis of the density", "program": "our DFT code", "known_error": "In our tests on over 100 crystals, our DFT code's and VASP's mean charges of an element differed by 0.01 e in the median, and by about 0.3 e at most, in perchlorates, where our DFT code's match a calculation with all the electrons."}, "notes": ["A Bader charge is not an oxidation state: in a salt it's usually smaller, and in an alloy it also counts how the atoms share the space.", "Our own script averages the atoms' charges, and gives any maximum of the density on a bond between two like atoms of a non-metal or metalloid to those atoms.", "Electrons between the atoms, as in an electride, count as an atom's unless the density has a maximum there.", "The remaining notes are on the crystal's structure and ground state.", "r²SCAN puts the magnetic metals Cr, Fe and Co too low in energy beside many of their compounds, so one that has been made can seem unstable, most of all where that element is among its competing phases.", "r²SCAN can give a metal moments that are too large, or that the real one lacks, and can choose the wrong order."], "caution": "The crystal's structure or ground state is in some doubt; see the notes after the results.", "values": {"mean_charges_e": {"Co": 0.14, "Ni": -0.07, "Cu": 0.01}, "mean_basin_volumes_Å3": {"Co": 10.4, "Ni": 10.9, "Cu": 10.9}}, "structure": {"cell": {"a": 2.47, "c": 24.481}, "sites": [["Co", "3a", 0, 0, 0], ["Ni", "6c", 0, 0, 0.2515], ["Cu", "3b", 0, 0, 0.5]], "relaxed_in": "r²SCAN", "starting_structure": "a calculated one from the Alexandria database"}, "ground_state": {"method": "r²SCAN", "program": "our DFT code", "energy_above_hull_meV_per_atom": 38, "magnetic_order": "ferromagnetic", "kind_of_order_is_decided_in_this_method": false}, "notes_on_the_results": {"notes": ["The remaining notes are on the crystal's structure and ground state.", "The magnetic order is undecided, since the lowest states are too close to rank with confidence."]}, "run_times": {"this_property": ["Our DFT code, r²SCAN single point with Bader charges (4 atoms, 5,400 k-points, spin-polarised): 36 s on 16 vCPUs (AMD EPYC)."]}}